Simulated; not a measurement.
{"formula": "Tl3CrSb2Te6", "space_group": "C2/m", "property": "electric field gradients and quadrupole couplings", "method": {"name": "r²SCAN+rVV10", "program": "dft", "known_error": "In our tests on 74 crystals, none a known magnet or with a U, 83 quadrupole couplings lay typically 10% from the measured ones, but small ones can be far off, and in four salts with nearly degenerate d orbitals Fe's Mössbauer splittings were mostly 1.6 to 3 times too large."}, "notes": ["The gradients are for atoms at rest. Vzz is the tensor's principal value of largest size. A coupling is the size of eQVzz/h, for the isotope's tabulated quadrupole moment Q (Stone, IAEA, INDC(NDS)-0833, 2021). A site's number counts its element's sites in the structure's order.", "Spin–orbit coupling is left out, which can move the gradients at and beside Tl, Sb and Te. In our tests it moved some heavy elements' by next to nothing, and Bi's in Bi₂Se₃ by over half.", "We haven't compared a gradient at Tl1 and Tl2 with measurement, so the known error doesn't cover it.", "The gradients are those of the magnetic state, whose order, uneven filling of the orbitals or slight distortion can give a site a gradient or an asymmetry that the structure's symmetry forbids. Where it makes a site's atoms differ, the largest is given. An NQR line leaves out the hyperfine field of that order, which would split it.", "The remaining notes are on the crystal's structure and ground state.", "r²SCAN+rVV10 can give a metal moments that are too large, or that the real one lacks, and can choose the wrong order."], "caution": "The crystal's structure or ground state is in some doubt; see the notes after the results.", "structure": {"cell": {"a": 7.451, "b": 12.903, "c": 8.266, "beta": 107.43}, "sites": [["Tl", "2a", 0, 0, 0], ["Tl", "4g", 0, 0.3234, 0], ["Cr", "2d", 0, 0.5, 0.5], ["Sb", "4h", 0, 0.1657, 0.5], ["Te", "4i", 0.2641, 0, 0.7113], ["Te", "8j", 0.2208, 0.3467, 0.7052]], "relaxed_in": "r²SCAN+rVV10", "starting_structure": "a calculated one from the Alexandria database"}, "values": {"sites": {"Tl1": {"Vzz_1e21_V_per_m2": -11.6, "asymmetry": 0.75}, "Tl2": {"Vzz_1e21_V_per_m2": -9.05, "asymmetry": 0.05}, "Cr": {"Vzz_1e21_V_per_m2": 0.48, "asymmetry": 0.33, "isotope": "53Cr", "quadrupole_coupling_size_MHz": 1.73, "highest_NQR_line_MHz": 0.881}, "Sb": {"Vzz_1e21_V_per_m2": 0.69, "asymmetry": 0.42, "Vzz_axis": "at 52° to its shortest bond (to Te)", "isotope": "121Sb", "quadrupole_coupling_size_MHz": 9.03, "highest_NQR_line_MHz": 2.62}, "Te1": {"Vzz_1e21_V_per_m2": -9.47, "asymmetry": 0.27}, "Te2": {"Vzz_1e21_V_per_m2": -10.6, "asymmetry": 0.11}}}, "ground_state": {"method": "r²SCAN+rVV10", "program": "dft", "energy_above_hull_meV_per_atom": 14, "magnetic_order": "ferromagnetic", "kind_of_order_is_decided_in_this_method": false}, "notes_on_the_results": {"notes": ["By Löwdin's projections, Sb's p orbital along the axis of Vzz holds 0.90 electrons, and the two across it 0.90 each on average. These counts move charge from anions to cations, so they compare only between sites with like neighbours, and to about 0.03 electron. In our tests an imbalance of under 0.2 electron followed the gradient poorly.", "At Tl1, Tl2, Cr, Te1 and Te2, a coarser mesh of k-points may change the gradient by up to a quarter, or by 0.04 × 10²¹ V/m² where it is small.", "The remaining notes are on the crystal's structure and ground state.", "The magnetic order is undecided, since the lowest states are too close to rank with confidence.", "The gap depends on the order: in r²SCAN+rVV10 and on the same k-points, another state, with opposed spins and no net moment, has a gap of 0.21 eV.", "The ground state's bands, in r²SCAN+rVV10, touch or overlap only slightly, and that functional can close a real gap.", "Spin–orbit coupling takes the ground state's density of states at the Fermi level from 0.03 to 0.05 per eV per atom."]}, "run_times": {"this_property": ["r²SCAN+rVV10 single point with electric field gradients, 2 runs (12 atoms, spin-polarised): 55 s (567 k-points) and 2.0 min (240 k-points) on 16 vCPUs.", "r²SCAN+rVV10 single point (12 atoms, 294 k-points, spin-polarised): 65 s on 16 vCPUs (AMD EPYC).", "Together these used 65 vCPU-minutes."]}}